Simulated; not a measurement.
{"formula": "BaAu2Al2", "space_group": "I4/mmm", "property": "electric field gradients and quadrupole couplings", "method": {"name": "r²SCAN", "program": "dft", "known_error": "These runs use's own PAW data, which differ from the ground state's."}, "notes": ["The gradients are for atoms at rest. Vzz is the tensor's principal value of largest size. A coupling is the size of eQVzz/h, for the isotope's tabulated quadrupole moment Q (Stone, IAEA, INDC(NDS)-0833, 2021).", "Spin–orbit coupling is left out, which can move the gradients at and beside Au. In our tests it moved some heavy elements' by next to nothing, and Bi's in Bi₂Se₃ by over half."], "caution": "Some of these results are doubtful; see the notes after them.", "structure": {"cell": {"a": 4.701, "c": 10.627}, "sites": [["Ba", "2a", 0, 0, 0], ["Au", "4d", 0, 0.5, 0.25], ["Al", "4e", 0, 0, 0.3602]], "relaxed_in": "r²SCAN", "starting_structure": "a calculated one from the Open Quantum Materials Database"}, "values": {"sites": {"Ba": {"Vzz_1e21_V_per_m2": -5.59, "asymmetry": 0.0, "isotope": "137Ba", "quadrupole_coupling_size_MHz": 31.9, "highest_NQR_line_MHz": 15.9}, "Au": {"Vzz_1e21_V_per_m2": 4.13, "asymmetry": 0.0, "Vzz_axis": "along c", "isotope": "197Au", "quadrupole_coupling_size_MHz": 54.6, "highest_NQR_line_MHz": 27.3}, "Al": {"Vzz_1e21_V_per_m2": 0.73, "asymmetry": 0.0, "isotope": "27Al", "quadrupole_coupling_size_MHz": 2.58, "highest_NQR_line_MHz": 0.774}}}, "ground_state": {"method": "r²SCAN", "program": "dft", "energy_above_hull_meV_per_atom": 112, "magnetic_order": "none"}, "notes_on_the_results": {"notes": ["By Löwdin's projections in the DFT code, Au's d orbitals hold 9.61 electrons, and dxy + dx²−y² − (dxz + dyz)/2 − dz² is −0.01, with z along the axis of Vzz. These counts move charge from anions to cations, so they compare only between sites with like neighbours, and to about 0.03 electron. A positive imbalance makes Vzz more positive, but uneven p orbitals, which aren't counted, often outweigh it.", "The gradient at Au is less sure than the known error says. Those of linear gold(I) were 11 to 38% too small, and those of square-planar gold(III) up to 1.9 mm/s off, most of all where the measured one is near zero.", "At Ba and Al, a coarser mesh of k-points may change the gradient by up to a quarter, or by 0.04 × 10²¹ V/m² where it is small.", "The remaining notes are on the crystal's structure and ground state.", "Another structure of this formula, one built by analogy with a form of BaPt₂Ga₂, in space group C2/c, lies 112 meV per atom below the crystal."]}, "run_times": {"this_property": ["r²SCAN single point with electric field gradients (5 atoms, 3,888 k-points): 57 s on 4 vCPUs (Intel Xeon).", "r²SCAN single point with electric field gradients on a coarser k-mesh as a check (5 atoms, 1,600 k-points): 10 s on 4 vCPUs (Intel Xeon).", "r²SCAN single point (5 atoms, 864 k-points): 9 s on 4 vCPUs (AMD EPYC).", "Together these used 5.1 vCPU-minutes."]}}